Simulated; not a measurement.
{"material": "amorphous Pr₀.₈B₀.₂O₁.₅ on monolayer WS₂", "family": "amorphous insulators on monolayer channels", "design": {"channel": "WS2", "host": "Pr", "guest": "B", "share": 0.2, "nitrogen": 0}, "what": "one periodic stack of amorphous Pr₀.₈B₀.₂O₁.₅ and monolayer WS₂, with two interfaces", "formula": "Pr35W12B9H8O70S24", "method": "A stack is periodic, with one perfect trigonal prismatic sheet of 12 formula units between the two faces of a film of the insulator. The film was melted and quenched alone by the learned potential PET-MAD, with every mass set to 25 u, and four hydrogens on each face, which extra anions balance (two H₂O in an oxide). Restraints kept it within 21 Å, the anions apart, and each hydrogen on an anion near its face. That potential, with D3's dispersion, laid the sheet on the film and set the stack's height. Then r²SCAN+rVV10 relaxed its atoms for up to about eight steps at Γ, and r²SCAN at one other k-point lined up the sheet and the film's middle by the potentials at their atoms. The insulator's edges are medians over 6 cells of the glass alone, which PET-MAD quenched and r²SCAN relaxed. They are from PBE0 with 1/ε∞ of exact exchange, in one snapshot of PET-MAD's zero-point and 300 K vibrations. The sheet is cut from the 2H crystal, as r²SCAN+rVV10 relaxes that. Its edges are the free sheet's in HSE06, each moved as spin–orbit coupling moves r²SCAN's. The code is our DFT code, but for the crystal, the spin–orbit shifts and the glass's ε∞, which are VASP's.", "check_against_measurements": {"summary": "This method failed its check, against 20 barriers for holes by photoemission on MoS₂ and WS₂ of one or more layers. A change of insulator was 1.31 eV off (root mean square), where 0.5 was allowed and predicting no change gives 1.28. The values were 1.0 eV off, and the worst, one each of TiO₂ and ZnO, 2.5 eV. Three changes of channel on silica were 0.95 eV off, against 0.57. Six conduction edges by internal photoemission were from 0.4 eV too low to 1.4 eV too high. These figures are from before hydrogen was tethered to the anions in the melt. The channel's gap, which the barrier for electrons subtracts, is unchecked, as are the density, the permittivity and the bonds.", "properties": {}}, "known_limit": "Where our DFT code holds a lanthanide's 4f shell in the core, it uses pslibrary's PAW files with an added f projector. That projector was set by agreement with VASP, so a repeat in VASP isn't wholly independent.", "caveats": ["The barriers rest on the dipoles of the film's faces, which the potential and the assumed amount of hydrogen set, and the standard errors leave that out. The potential feels no long-range field, and nothing keeps a film unpolarised. So a stack's barriers are for the film's middle, between faces whose own can differ by 2 eV. An insulator that is grown on a sheet may meet it quite differently, and its screening of the sheet's gap isn't included.", "A stack has a gap if r²SCAN gives it over 0.3 eV at its one k-point. The others are averaged in, and the mean is unsound if they are the majority.", "The learned potential treated Pr as La. DFT has Pr with its 4f shell in the core, so the edges leave out any 4f levels.", "By our own rule, a cell is partly crystallised if its cations' strongest Bragg peak is over half a perfect crystal's. Glassy ones have 0.15 to 0.4 of it, and some lie between.", "The hybrid's gaps of these glasses can miss those of real films by about 2 eV either way. Silica's is 9.9 eV against a measured 8.9 (Afanas'ev and Stesmans, 2000).", "The quick quench leaves defects in some films, such as molecules of water, or silicon with under four anions."], "this_stack": {"electron_barrier_ev": 3.309, "hole_barrier_ev": 0.068, "r2scan_gap_at_one_k_point_ev": 1.254}, "mean_of_all_stacks": {"electron_barrier_ev": 3.317, "hole_barrier_ev": 0.06, "percent_with_a_gap": 100.0}, "partly_crystallised": false, "strongest_bragg_peak_of_the_cations": 0.212, "closest_pair_across_without_hydrogen": {"atoms": "S–O", "angstrom": 3.0}, "hydrogens_on_no_anion": 0, "oxygens_with_two_or_more_hydrogens": 0, "quench_ps": 15.3, "structure_from_learned_potential": {"lattice_angstrom": [[10.97, 0.0, 0.0], [-5.485, 9.5, 0.0], [0.0, 0.0, 25.328]], "sites_fractional": [["W", 0.1485, 0.6596, 0.0568], ["S", 0.8148, 0.3238, 0.9944], ["S", 0.8157, 0.326, 0.1187], ["W", 0.3156, 0.992, 0.0568], ["S", 0.9821, 0.6575, 0.9947], ["S", 0.9798, 0.6592, 0.1169], ["W", 0.1488, 0.1589, 0.0562], ["S", 0.815, 0.8242, 0.9938], ["S", 0.815, 0.8246, 0.1175], ["W", 0.3161, 0.4916, 0.0566], ["S", 0.982, 0.1581, 0.9941], ["S", 0.9795, 0.1552, 0.116], ["W", 0.4822, 0.8255, 0.0571], ["S", 0.149, 0.4929, 0.9958], ["S", 0.1478, 0.4911, 0.1168], ["W", 0.4819, 0.3249, 0.0561], ["S", 0.1495, 0.9922, 0.9952], ["S", 0.148, 0.9921, 0.1179], ["W", 0.649, 0.6579, 0.0558], ["S", 0.3155, 0.3266, 0.995], ["S", 0.3153, 0.325, 0.1181], ["W", 0.8133, 0.9898, 0.0556], ["S", 0.4812, 0.6592, 0.9949], ["S", 0.482, 0.6576, 0.118], ["W", 0.6488, 0.1582, 0.0568], ["S", 0.3157, 0.8249, 0.9955], ["S", 0.3146, 0.8249, 0.1188], ["W", 0.8146, 0.4901, 0.056], ["S", 0.4821, 0.1577, 0.9946], ["S", 0.4818, 0.1593, 0.1181], ["W", 0.9813, 0.8255, 0.0559], ["S", 0.6486, 0.4907, 0.9937], ["S", 0.6488, 0.4915, 0.1176], ["W", 0.9797, 0.3234, 0.0561], ["S", 0.647, 0.9909, 0.9947], ["S", 0.649, 0.9916, 0.1191], ["O", 0.6804, 0.1435, 0.5587], ["Pr", 0.2631, 0.3408, 0.8257], ["O", 0.3017, 0.405, 0.2934], ["Pr", 0.7601, 0.5678, 0.4031], ["O", 0.9167, 0.8177, 0.4109], ["Pr", 0.0513, 0.7992, 0.6328], ["Pr", 0.9707, 0.705, 0.7942], ["O", 0.3609, 0.3338, 0.4006], ["O", 0.4543, 0.2277, 0.5656], ["O", 0.9816, 0.9867, 0.6262], ["Pr", 0.4443, 0.2585, 0.4715], ["O", 0.6097, 0.4752, 0.3265], ["O", 0.1883, 0.1325, 0.4907], ["O", 0.3069, 0.1846, 0.8872], ["O", 0.0974, 0.2916, 0.2177], ["O", 0.7089, 0.6468, 0.7973], ["O", 0.8681, 0.5074, 0.8516], ["Pr", 0.2717, 0.6642, 0.7353], ["Pr", 0.0337, 0.1621, 0.6884], ["O", 0.1036, 0.9899, 0.8074], ["Pr", 0.4442, 0.9406, 0.4115], ["O", 0.1948, 0.9285, 0.5637], ["O", 0.073, 0.5831, 0.6344], ["B", 0.8678, 0.0659, 0.78], ["O", 0.9048, 0.6989, 0.7066], ["O", 0.0109, 0.593, 0.453], ["B", 0.8095, 0.7617, 0.5367], ["Pr", 0.4835, 0.2721, 0.7111], ["Pr", 0.4571, 0.6587, 0.487], ["Pr", 0.3384, 0.0098, 0.8325], ["Pr", 0.242, 0.5275, 0.2358], ["O", 0.2805, 0.5444, 0.4117], ["Pr", 0.1564, 0.6452, 0.3695], ["Pr", 0.9003, 0.3387, 0.8073], ["Pr", 0.8014, 0.9564, 0.4249], ["B", 0.6781, 0.2115, 0.3777], ["O", 0.7537, 0.0668, 0.8031], ["O", 0.0311, 0.1316, 0.3874], ["O", 0.2119, 0.7836, 0.7959], ["O", 0.8622, 0.2196, 0.6967], ["O", 0.0047, 0.1788, 0.7876], ["O", 0.4828, 0.5376, 0.8733], ["O", 0.1095, 0.4968, 0.5115], ["O", 0.3171, 0.8612, 0.6656], ["B", 0.3232, 0.4162, 0.6953], ["Pr", 0.6742, 0.6879, 0.7091], ["B", 0.5169, 0.7535, 0.6145], ["Pr", 0.1124, 0.8921, 0.4746], ["O", 0.1388, 0.8243, 0.8858], ["O", 0.8697, 0.6924, 0.5601], ["O", 0.9449, 0.6366, 0.334], ["O", 0.9012, 0.1739, 0.4838], ["Pr", 0.6412, 0.9614, 0.2856], ["O", 0.0136, 0.5278, 0.7539], ["O", 0.2493, 0.7366, 0.4785], ["O", 0.057, 0.5883, 0.2263], ["Pr", 0.8409, 0.0425, 0.5663], ["O", 0.6293, 0.8823, 0.6306], ["O", 0.4238, 0.7461, 0.5752], ["Pr", 0.6009, 0.4789, 0.5787], ["Pr", 0.8583, 0.4327, 0.2823], ["Pr", 0.6096, 0.8068, 0.8362], ["Pr", 0.0116, 0.2111, 0.3069], ["O", 0.4868, 0.6295, 0.6383], ["O", 0.2019, 0.8902, 0.3812], ["O", 0.0509, 0.2525, 0.5944], ["O", 0.0862, 0.3754, 0.8802], ["Pr", 0.2213, 0.1593, 0.5826], ["B", 0.0004, 0.9732, 0.8356], ["Pr", 0.8568, 0.4445, 0.6815], ["O", 0.5416, 0.1912, 0.3836], ["O", 0.6998, 0.3366, 0.7637], ["O", 0.2065, 0.4336, 0.6957], ["B", 0.679, 0.2303, 0.5984], ["O", 0.7996, 0.1979, 0.2698], ["Pr", 0.224, 0.657, 0.8789], ["O", 0.2692, 0.553, 0.8121], ["O", 0.4403, 0.85, 0.8673], ["O", 0.7928, 0.3428, 0.3778], ["O", 0.3823, 0.0286, 0.4804], ["O", 0.4134, 0.7887, 0.3369], ["O", 0.4182, 0.4608, 0.7355], ["B", 0.3279, 0.9725, 0.6937], ["O", 0.6074, 0.1758, 0.6446], ["O", 0.363, 0.4279, 0.5281], ["O", 0.8887, 0.8922, 0.512], ["O", 0.5077, 0.7088, 0.2499], ["O", 0.6505, 0.4817, 0.6667], ["Pr", 0.4234, 0.969, 0.5643], ["Pr", 0.014, 0.878, 0.3317], ["O", 0.6657, 0.7058, 0.5392], ["O", 0.6833, 0.428, 0.4819], ["Pr", 0.3982, 0.2662, 0.325], ["O", 0.3204, 0.3255, 0.6568], ["O", 0.8889, 0.9326, 0.8615], ["Pr", 0.6344, 0.4387, 0.8389], ["O", 0.4217, 0.0253, 0.7366], ["O", 0.0712, 0.4563, 0.3091], ["Pr", 0.1504, 0.3035, 0.452], ["O", 0.257, 0.0401, 0.6785], ["O", 0.5363, 0.7916, 0.7515], ["O", 0.8143, 0.9397, 0.3166], ["O", 0.6175, 0.6784, 0.4168], ["O", 0.6836, 0.0871, 0.3728], ["O", 0.8432, 0.967, 0.7416], ["O", 0.1612, 0.0931, 0.2795], ["O", 0.7658, 0.3728, 0.5894], ["Pr", 0.8459, 0.3559, 0.5011], ["Pr", 0.463, 0.5937, 0.3478], ["Pr", 0.2074, 0.4965, 0.5994], ["O", 0.585, 0.9015, 0.4691], ["Pr", 0.6382, 0.0212, 0.7098], ["O", 0.4198, 0.2562, 0.7988], ["B", 0.1271, 0.6112, 0.4825], ["H", 0.5578, 0.6844, 0.2246], ["H", 0.0218, 0.2559, 0.1923], ["H", 0.1642, 0.1186, 0.2428], ["H", 0.0489, 0.6339, 0.1949], ["H", 0.4674, 0.526, 0.9108], ["H", 0.0419, 0.3164, 0.9105], ["H", 0.2678, 0.1585, 0.922], ["H", 0.1049, 0.8438, 0.9179]]}, "structure_after_r2scan": {"lattice_angstrom": [[10.97, 0.0, 0.0], [-5.485, 9.5, 0.0], [0.0, 0.0, 25.328]], "sites_fractional": [["W", 0.1162, 0.6608, 0.0516], ["S", 0.7829, 0.326, 0.9888], ["S", 0.7829, 0.3258, 0.1132], ["W", 0.2829, 0.993, 0.0509], ["S", 0.9493, 0.6591, 0.9891], ["S", 0.9484, 0.66, 0.1131], ["W", 0.1164, 0.1608, 0.0509], ["S", 0.7821, 0.8254, 0.9885], ["S", 0.7821, 0.8264, 0.1128], ["W", 0.2835, 0.4931, 0.0511], ["S", 0.9494, 0.16, 0.9884], ["S", 0.9482, 0.158, 0.1123], ["W", 0.4493, 0.8267, 0.0513], ["S", 0.1167, 0.4948, 0.9897], ["S", 0.1169, 0.4929, 0.1128], ["W", 0.4492, 0.3261, 0.0505], ["S", 0.1155, 0.9928, 0.9896], ["S", 0.1159, 0.9936, 0.1129], ["W", 0.6162, 0.6595, 0.0508], ["S", 0.283, 0.3278, 0.9888], ["S", 0.2836, 0.3262, 0.113], ["W", 0.782, 0.9925, 0.0503], ["S", 0.4493, 0.6608, 0.989], ["S", 0.4496, 0.6596, 0.1131], ["W", 0.6162, 0.1594, 0.0509], ["S", 0.283, 0.826, 0.9892], ["S", 0.2831, 0.8272, 0.1136], ["W", 0.7831, 0.4924, 0.0511], ["S", 0.4495, 0.1592, 0.9885], ["S", 0.4494, 0.1599, 0.1128], ["W", 0.9486, 0.826, 0.051], ["S", 0.6174, 0.4929, 0.9889], ["S", 0.6157, 0.4923, 0.1128], ["W", 0.9491, 0.3258, 0.051], ["S", 0.6148, 0.9923, 0.9885], ["S", 0.6167, 0.9932, 0.113], ["O", 0.7035, 0.147, 0.5599], ["Pr", 0.2712, 0.3587, 0.8177], ["O", 0.3153, 0.3944, 0.2935], ["Pr", 0.774, 0.5656, 0.4073], ["O", 0.9318, 0.8134, 0.4183], ["Pr", 0.0704, 0.8116, 0.6364], ["Pr", 0.9681, 0.7035, 0.7937], ["O", 0.3906, 0.3435, 0.4026], ["O", 0.4723, 0.2303, 0.5676], ["O", 0.9996, 0.9895, 0.6297], ["Pr", 0.4587, 0.2495, 0.4732], ["O", 0.6491, 0.4421, 0.3227], ["O", 0.2087, 0.1325, 0.493], ["O", 0.2618, 0.1744, 0.8807], ["O", 0.0968, 0.2957, 0.2131], ["O", 0.7115, 0.6598, 0.7949], ["O", 0.8613, 0.5004, 0.8539], ["Pr", 0.274, 0.667, 0.7282], ["Pr", 0.0376, 0.1671, 0.6924], ["O", 0.0988, 0.9805, 0.7926], ["Pr", 0.4623, 0.9365, 0.4172], ["O", 0.2132, 0.9342, 0.5674], ["O", 0.1105, 0.5938, 0.6472], ["B", 0.8618, 0.0599, 0.781], ["O", 0.9117, 0.6977, 0.7064], ["O", 0.0231, 0.5888, 0.4582], ["B", 0.8284, 0.7648, 0.541], ["Pr", 0.4979, 0.2785, 0.7076], ["Pr", 0.4761, 0.6591, 0.491], ["Pr", 0.3282, 0.0159, 0.8283], ["Pr", 0.242, 0.5235, 0.2439], ["O", 0.2923, 0.537, 0.4184], ["Pr", 0.1681, 0.6452, 0.3769], ["Pr", 0.891, 0.3301, 0.805], ["Pr", 0.8256, 0.9581, 0.4293], ["B", 0.692, 0.2029, 0.3844], ["O", 0.7459, 0.0583, 0.8033], ["O", 0.0573, 0.1335, 0.3885], ["O", 0.2149, 0.7907, 0.7898], ["O", 0.8714, 0.2349, 0.7035], ["O", 0.9994, 0.1707, 0.7913], ["O", 0.4797, 0.5178, 0.8745], ["O", 0.1238, 0.4971, 0.5178], ["O", 0.3487, 0.8766, 0.6662], ["B", 0.3366, 0.4153, 0.7026], ["Pr", 0.6798, 0.6934, 0.7064], ["B", 0.5149, 0.7582, 0.6179], ["Pr", 0.1326, 0.8909, 0.4796], ["O", 0.1254, 0.8301, 0.8814], ["O", 0.8927, 0.6992, 0.5649], ["O", 0.9625, 0.638, 0.3394], ["O", 0.9229, 0.1721, 0.4856], ["Pr", 0.6608, 0.955, 0.2948], ["O", 0.0273, 0.5299, 0.7606], ["O", 0.2649, 0.7309, 0.4781], ["O", 0.037, 0.5555, 0.2262], ["Pr", 0.8556, 0.041, 0.569], ["O", 0.6381, 0.8831, 0.6309], ["O", 0.4343, 0.7503, 0.5743], ["Pr", 0.6319, 0.4765, 0.5746], ["Pr", 0.8575, 0.4224, 0.294], ["Pr", 0.5711, 0.7821, 0.8302], ["Pr", 0.0346, 0.2056, 0.3072], ["O", 0.4638, 0.6386, 0.6482], ["O", 0.2214, 0.8899, 0.3871], ["O", 0.0589, 0.2518, 0.5996], ["O", 0.1015, 0.3999, 0.871], ["Pr", 0.2371, 0.163, 0.5854], ["B", 0.0087, 0.978, 0.8259], ["Pr", 0.8736, 0.4563, 0.6827], ["O", 0.5549, 0.1822, 0.3885], ["O", 0.7088, 0.3518, 0.7595], ["O", 0.2155, 0.4172, 0.7169], ["B", 0.704, 0.2346, 0.5996], ["O", 0.8138, 0.1876, 0.2741], ["Pr", 0.213, 0.6667, 0.8678], ["O", 0.3306, 0.5996, 0.8128], ["O", 0.4294, 0.8667, 0.87], ["O", 0.8089, 0.3324, 0.3894], ["O", 0.3984, 0.0225, 0.4853], ["O", 0.4152, 0.7752, 0.3437], ["O", 0.449, 0.4681, 0.7361], ["B", 0.3513, 0.9848, 0.6943], ["O", 0.6223, 0.179, 0.6438], ["O", 0.371, 0.4269, 0.5332], ["O", 0.9051, 0.8945, 0.5159], ["O", 0.5081, 0.7037, 0.2544], ["O", 0.6635, 0.4871, 0.6632], ["Pr", 0.444, 0.9805, 0.5709], ["Pr", 0.0344, 0.8789, 0.3393], ["O", 0.6833, 0.704, 0.5431], ["O", 0.6977, 0.4244, 0.485], ["Pr", 0.4196, 0.2612, 0.3281], ["O", 0.323, 0.3317, 0.6596], ["O", 0.9097, 0.9367, 0.8587], ["Pr", 0.6361, 0.4462, 0.8313], ["O", 0.4392, 0.0387, 0.7383], ["O", 0.0911, 0.4532, 0.3152], ["Pr", 0.1696, 0.3018, 0.4555], ["O", 0.2806, 0.0507, 0.6763], ["O", 0.5355, 0.794, 0.7447], ["O", 0.8415, 0.9388, 0.3209], ["O", 0.6286, 0.667, 0.4172], ["O", 0.697, 0.0784, 0.3774], ["O", 0.8404, 0.9699, 0.7389], ["O", 0.1824, 0.086, 0.2824], ["O", 0.7945, 0.377, 0.591], ["Pr", 0.8665, 0.3517, 0.5011], ["Pr", 0.4587, 0.5815, 0.3543], ["Pr", 0.2275, 0.4921, 0.6021], ["O", 0.6088, 0.8991, 0.4719], ["Pr", 0.6442, 0.0225, 0.7097], ["O", 0.4218, 0.2572, 0.7979], ["B", 0.1418, 0.6086, 0.4868], ["H", 0.5594, 0.6729, 0.2323], ["H", 0.0034, 0.2783, 0.2044], ["H", 0.1869, 0.0994, 0.2447], ["H", 0.0248, 0.6054, 0.1974], ["H", 0.4516, 0.4846, 0.91], ["H", 0.0544, 0.3337, 0.8992], ["H", 0.1937, 0.1341, 0.9088], ["H", 0.0745, 0.8557, 0.9057]]}, "definitions": "The barrier for holes is the channel's valence edge less the insulator's, and that for electrons is the insulator's conduction edge less the channel's. By our own rule, the glass's valence edge passes over one filled level for every 20 anions, which in oxides usually puts it 0.2 to 0.7 eV under the highest, and with nitrogen can put it further. Its conduction edge passes over up to as many empty levels that are spread over fewer than ten atoms.", "run_times": ["r²SCAN and HSE06 on the channel in our DFT code, 2 runs (3 to 12 atoms): 22 to 28 s each on 16 vCPUs (AMD EPYC, Intel Xeon).", "melt, quench and vibrations of the glass with PET-MAD, 6 runs (100 atoms): 1,497 to 2,666 s each on 4 vCPUs (AMD EPYC).", "r²SCAN relaxation of the glass in our DFT code, 6 runs (100 atoms): 175 to 558 s each on 16 vCPUs (AMD EPYC).", "levels of the glass in our DFT code, once with HSE06 and twice with dielectric-dependent PBE0, 6 runs (100 atoms): 219 to 493 s each on 16 vCPUs (AMD EPYC, Intel Xeon).", "melt and quench of the film with PET-MAD, 16 runs (122 atoms): 858 to 2,752 s each on 4 vCPUs (AMD EPYC, Intel Xeon).", "relaxation of the sheet on the film with PET-MAD and D3, 16 runs (158 atoms): 400 to 830 s each on 4 vCPUs (AMD EPYC).", "r²SCAN+rVV10 relaxation of the stack in our DFT code, 16 runs (158 atoms): 98 to 205 s each on 16 vCPUs (AMD EPYC, Intel Xeon)."]}